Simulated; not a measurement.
{"formula": "BiO2", "space_group": "P4_2/mnm", "property": "optical response and colour of a metal", "method": {"name": "r²SCAN", "program": "dft", "known_error": "In our tests on 21 metals, its reflectance near 633 nm missed the measured one by 4 percentage points in the median, but by 19 to 28 in copper, TiN and AuAl₂, and in an earlier test by 38 in VN."}, "notes": ["The spectrum is that of independent particles, without local fields or spin–orbit coupling. The free electrons' damping isn't calculated, but taken as 0.1 eV. The transitions between bands are smeared by 0.1 eV, and their lifetimes, which would smooth peaks and dips, are left out.", "A reflectance is a flat surface's at normal incidence, and the colour is that of its mirror reflection in daylight. They and ε are means over polarisations. The film is free-standing and has that mean ε, and the sunlight is AM1.5G. The sphere is far smaller than the wavelength, and a value for a range is a mean over photon energy. The dip is the lowest clear local minimum from 390 to 750 nm, and its place is only rough.", "The lowest plasmon is taken as the first energy at which ε₁ rises through zero with an ε₂ under 2, or under 5 if that zero is sharp. The strongest peak of energy loss can lie far higher."], "caution": "The crystal's structure or ground state is in some doubt; see the notes after the results.", "structure": {"cell": {"a": 5.105, "c": 3.53}, "sites": [["Bi", "2a", 0, 0, 0], ["O", "4f", 0.3072, 0.3072, 0]], "relaxed_in": "r²SCAN", "starting_structure": "a calculated one from the Materials Project"}, "values": {"unscreened_plasma_energy_of_free_electrons_eV": 3.64, "polarisation_of_plasmon_and_onset": "none, as they are those of the mean ε", "lowest_plasmon_eV": 1.54, "interband_onset_eV": null, "width_of_clear_window_above_plasmon_eV": 0.76, "reflectance_percent": {"450 nm": 21, "550 nm": 14, "633 nm": 7, "650 nm": 6}, "permittivity_at_633_nm": {"ε1": 2.9, "ε2": 0.68}, "dip_in_reflectance": {"wavelength_nm": 700, "reflectance_percent": 5}, "interband_ε2": {"0.5 eV": 1.3, "0.75 eV": 1.4, "1 eV": 1.5, "1.25 eV": 1.2, "1.5 eV": 0.82, "2 eV": 0.54, "3 eV": 5.1, "5 eV": 3.4}, "colour_CIELAB": {"L*": 43, "a*": -5, "b*": -17, "C*": 18}, "sunlight_absorbed_by_an_opaque_piece_percent": 65, "daylight_through_a_10_nm_film_percent": 86, "width_of_hyperbolic_range_eV": 0.0, "absorption_of_a_small_sphere_in_water_um2_per_um3": {"400 to 700 nm": 7.8, "700 to 1350 nm": 27}, "mean_interband_ε2_from_800_to_2500_nm": 1.3}, "ground_state": {"method": "r²SCAN", "program": "dft", "energy_above_hull_meV_per_atom": 96, "magnetic_order": "none"}, "notes_on_the_results": {"notes": ["The free electrons' plasma energy is 3.64 eV (3.7 across c and 3.6 along c). With the transitions between bands, the lowest plasmon lies at 1.54 eV, where the mean ε₁ rises through zero and ε₂, with the free electrons' part, is 1.1. By axis, the lowest plasmons are: 1.58 eV across c and 1.46 eV along c.", "Up to 8 eV, the mean ε₂ of the transitions between bands has local peaks of 5.2 at 3.0 eV and 6.5 at 6.7 eV. It is already over 1 at 0.3 eV, the lowest energy that is looked at, so no onset is given. But it falls under 1 higher up. Counting only energies below 5 eV, it stays there longest from 1.36 eV, and that stretch ends at 2.30 eV. It stays under 1 from the plasmon up to 2.30 eV, which is a clear window of 0.76 eV.", "Between 0.5 and 5 eV, a small sphere of it in water absorbs with its most prominent peak at 1.18 eV, where its cross-section for each volume is 74 μm² per μm³ and ε is −3.3 + 0.90i for the polarisation that absorbs most. The sphere's plasmon needs ε₁ near −3.5 and a small ε₂.", "From 6.63 eV to 7.69 eV, ε₁ is negative for one polarisation and positive for another, and that is the widest of several such stretches. But to count as hyperbolic it has to be larger in size than ε₂ in both, and no such range is 0.05 eV wide. Within that stretch it comes nearest at 6.80 eV, where ε is 4.1 + 4.7i across c and −2.0 + 9.0i along c.", "The remaining notes are on the crystal's structure and ground state.", "The crystal's relaxation began in space group Imma with 12 atoms in the primitive cell, and ended within 0.03 Å of the higher symmetry of space group P4_2/mnm.", "The crystal lies 96 meV per atom above another structure of this formula, a measured one (COD 9009765) in space group C2/c.", "By the formula's charges, its Bi has a partly filled s shell, so in the real crystal those ions may split into two valences and open a gap. In our tests BaBiO₃, SrBiO₃ and BiO₂ were metals with one Bi site, but had gaps in lower forms with two."]}, "run_times": {"this_property": ["r²SCAN single point with independent-particle optics (6 atoms, 648 k-points, 29 empty bands): 6.0 min on 4 vCPUs (AMD EPYC)."]}}